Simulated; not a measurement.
{"title": "The residual resistivity of W (bcc) with Si on sites of W, 3.0 for each 100 of all its sites", "composition, at.%": {"W": 97.0, "Si": 3.0}, "the perfect crystal": "W (bcc), Im-3m (229)", "series": ["The residual resistivity of W (bcc) with Si on sites of W", "The residual resistivity of W (bcc) with defects, about 3 for each 100 of all the crystal's sites", "The residual resistivity of metals with Si on sites of the host, about 3 for each 100 of all the crystal's sites"], "method": "The Kubo–Greenwood formula, summed by our own script on the levels and velocities of plane-wave PAW DFT in VASP 6.6.1, in r²SCAN, PBEsol and LDA, all on structures that PBEsol relaxed at 400 eV on 2×2×2 k-points. Each method has one self-consistent run on each cell, on 8 other inequivalent k-points, at 400 eV, with a Gaussian smearing of 0.1 eV and the PBE PAW datasets Si and W. The runs have no spin, and no moments were tried. A periodic cell conducts perfectly by itself, so each one's conductivity, as a mean over directions, was summed with an added scattering rate η of 0.1 to 0.5 eV (a Lorentzian's half width), and fitted to 1/(ρ + aη) + cη. The result is the cells' mean ρ, and the extrapolation is our own. The atoms are at rest, so it leaves out phonons, as well as grain boundaries, surfaces, spin–orbit coupling and localisation beyond the cell.", "structures found by": "Three supercells of different shapes each had 200 W sites. In each, 6 random W atoms were replaced by Si. Each cell was shaken and relaxed on the learned potential PET-MAD, and PBEsol then relaxed its atoms and its cell. The disorder is frozen in, and wasn't annealed. We didn't calculate whether the crystal would hold so much, or would hold it in this form, so a real film may instead have other defects, clusters or a second phase.", "our tests": "We compared about 680 of our results with about 3 defects for each 100 sites, in PBEsol, with the dilute limit by another method and program, which they needn't match exactly. In hosts with ample carriers, about 530 defects with no spin gave a median of 0.99 times that limit, with four fifths between 0.78 and 1.22 times, and all between 0.3 and 2.5. Another 70 weak scatterers, whose limit is under 5 µΩ·cm, gave 0.8 to 2.3 times, and 34 that were run with spin 0.2 to 1.9. In semimetals and other hosts with few carriers, 46 gave 0.1 to 3.3 times. That leaves out the cases that we call unresolved and ten whose guests lay in another place, and no larger amount was compared. The functionals share these errors, so their spread is no bound on them.", "lab check": "This method narrowly passed its lab check on crystals. r²SCAN (or PBEsol, for three with moments) was off by a factor of 1.32 on average, where our limit for passing is 1.35, against the measured residual resistivities of 21 crystals with 2 to 26% of vacancies or solutes. It gave 0.6 to 1.3 times the measured value, but 3.5 times for one nitride whose perfect crystal is unstable. It put in the right order all ten pairs that differ only in amount, and whose measured values differ by over 20%. None had interstitials or exchanged atoms, and none was of NiAl, TiN, Ru, Mo, Rh or Ir.", "doubts": ["Spin–orbit coupling, which these values lack, raised the resistivity of a lone defect of their sort by 50% in our other runs."], "results": {"r²SCAN": {"the residual resistivity, in µΩ·cm": 26.3, "the same from each cell alone, µΩ·cm": [28.1, 21.9, 28.9], "the same from η of 0.2 to 0.6 eV, µΩ·cm": 29.5, "the same for the perfect crystal, which should give zero, µΩ·cm": 0.1, "states at the Fermi level, per eV and atom": 0.38, "the perfect crystal's states there": 0.4}, "PBEsol": {"the residual resistivity, in µΩ·cm": 22.6, "the same from each cell alone, µΩ·cm": [23.2, 22.5, 22.1], "the same from η of 0.2 to 0.6 eV, µΩ·cm": 25.4, "the same for the perfect crystal, which should give zero, µΩ·cm": 0.1, "states at the Fermi level, per eV and atom": 0.43, "the perfect crystal's states there": 0.44}, "LDA": {"the residual resistivity, in µΩ·cm": 21.7, "the same from each cell alone, µΩ·cm": [21.9, 21.6, 21.6], "the same from η of 0.2 to 0.6 eV, µΩ·cm": 24.3, "the same for the perfect crystal, which should give zero, µΩ·cm": 0.1, "states at the Fermi level, per eV and atom": 0.44, "the perfect crystal's states there": 0.45}}, "the methods' range, as % of their mean": 20, "the resistivity over the number of defects for each 100 of all the sites, µΩ·cm": {"r²SCAN": 8.8, "PBEsol": 7.5, "LDA": 7.2}, "each element's rough share of the states at the Fermi level within the atoms' spheres, in r²SCAN, %": {"W": 100, "Si": 0}, "the relaxed cells, in PBEsol": {"density, g/cm³": 19.3, "the perfect crystal's density, g/cm³": 19.7, "swelling over the perfect crystal with as many sites, % by volume (unsure by 0.5 points or more)": -0.6, "the largest principal strain of any cell against the perfect crystal, at equal volumes, % (unsure by up to 2 points)": 0.1, "rms move of the atoms from their sites, Å": 0.01, "shortest and typical distance from an atom of the first element to the nearest of the second, Å": {"Si–Si": [2.87, 5.32], "Si–W": [2.65, 2.71], "W–W": [2.68, 2.71]}}, "the first cell": {"vectors, Å": [[-3.133, -6.274, -12.552], [3.13, -12.551, 6.278], [-14.123, -1.575, 4.716]], "atoms, Å": [["Si", -7.86, -10.98, -4.7], ["Si", -9.41, -15.69, 0.0], ["Si", -4.72, -10.99, 1.58], ["Si", -12.55, -6.27, 3.15], ["Si", -9.46, -3.19, 3.19], ["Si", -7.81, -1.53, 1.54], ["W", -9.41, -18.85, -3.14], ["W", -7.85, -17.27, -4.71], ["W", -6.28, -15.69, -6.27], ["W", -6.28, -18.82, -3.13], ["W", -4.71, -17.26, -4.7], ["W", -3.14, -15.69, -6.27], ["W", -1.57, -14.12, -7.84], ["W", -1.57, -17.26, -4.71], ["W", -14.12, -14.12, -4.7], ["W", -12.55, -12.55, -6.27], ["W", -14.12, -17.27, -1.56], ["W", -12.55, -15.7, -3.13], ["W", -10.98, -14.12, -4.71], ["W", -9.42, -12.56, -6.28], ["W", -7.85, -10.98, -7.82], ["W", -6.28, -9.42, -9.41], ["W", -4.71, -7.85, -10.98], ["W", -12.55, -18.84, 0.0], ["W", -10.98, -17.26, -1.57], ["W", -9.42, -15.7, -3.11], ["W", -7.85, -14.11, -4.7], ["W", -6.28, -12.56, -6.27], ["W", -4.71, -10.99, -7.84], ["W", -3.14, -9.41, -9.41], ["W", -7.85, -17.27, -1.57], ["W", -6.29, -15.69, -3.13], ["W", -4.71, -14.12, -4.71], ["W", -3.14, -12.55, -6.27], ["W", -1.57, -10.98, -7.86], ["W", -4.72, -17.26, -1.57], ["W", -3.15, -15.68, -3.13], ["W", -1.56, -14.12, -4.7], ["W", 0.0, -15.69, -3.14], ["W", -15.69, -9.42, -6.27], ["W", -14.12, -7.86, -7.84], ["W", -14.11, -10.99, -4.7], ["W", -12.56, -9.41, -6.29], ["W", -10.99, -7.86, -7.86], ["W", -14.12, -14.13, -1.56], ["W", -12.55, -12.56, -3.13], ["W", -10.96, -10.99, -4.7], ["W", -9.43, -9.41, -6.28], ["W", -7.85, -7.85, -7.84], ["W", -6.27, -6.28, -9.41], ["W", -12.53, -15.7, 0.01], ["W", -10.98, -14.12, -1.57], ["W", -9.42, -12.56, -3.13], ["W", -6.28, -9.41, -6.28], ["W", -4.71, -7.85, -7.84], ["W", -3.13, -6.28, -9.42], ["W", -10.99, -17.27, 1.58], ["W", -7.84, -14.12, -1.56], ["W", -6.28, -12.56, -3.13], ["W", -4.74, -10.98, -4.7], ["W", -3.14, -9.42, -6.27], ["W", -1.57, -7.84, -7.84], ["W", -7.85, -17.27, 1.58], ["W", -6.31, -15.7, 0.0], ["W", -4.71, -14.12, -1.56], ["W", -3.14, -12.55, -3.13], ["W", -1.58, -10.98, -4.71], ["W", -3.15, -15.69, 0.01], ["W", -1.58, -14.12, -1.56], ["W", -0.01, -12.55, -3.14], ["W", 0.0, -15.69, 0.01], ["W", -14.11, -7.85, -4.7], ["W", -12.55, -6.27, -6.27], ["W", -14.12, -10.99, -1.56], ["W", -12.55, -9.42, -3.14], ["W", -10.98, -7.85, -4.71], ["W", -9.42, -6.28, -6.27], ["W", -12.55, -12.56, 0.01], ["W", -10.98, -10.98, -1.56], ["W", -9.42, -9.41, -3.13], ["W", -7.85, -7.86, -4.7], ["W", -6.29, -6.28, -6.27], ["W", -4.71, -4.71, -7.84], ["W", -12.56, -15.69, 3.15], ["W", -10.99, -14.12, 1.58], ["W", -9.42, -12.57, 0.01], ["W", -7.85, -10.98, -1.58], ["W", -6.28, -9.42, -3.13], ["W", -4.71, -7.84, -4.7], ["W", -3.14, -6.28, -6.27], ["W", -9.41, -15.69, 3.13], ["W", -7.84, -14.12, 1.58], ["W", -6.29, -12.56, 0.01], ["W", -4.71, -10.99, -1.54], ["W", -3.14, -9.41, -3.13], ["W", -1.57, -7.84, -4.7], ["W", -6.28, -15.69, 3.15], ["W", -4.71, -14.1, 1.58], ["W", -3.14, -12.55, 0.0], ["W", -1.57, -10.98, -1.56], ["W", -14.12, -10.99, 1.58], ["W", -1.57, -14.12, 1.57], ["W", 0.0, -12.55, 0.0], ["W", 1.57, -14.12, 1.58], ["W", -15.69, -6.28, -3.14], ["W", -14.12, -7.85, -1.57], ["W", -12.55, -6.28, -3.12], ["W", -12.55, -9.41, 0.01], ["W", -10.98, -7.84, -1.57], ["W", -9.42, -6.27, -3.14], ["W", -7.84, -4.7, -4.7], ["W", -12.55, -12.55, 3.14], ["W", -10.97, -10.99, 1.58], ["W", -9.42, -9.42, 0.01], ["W", -7.85, -7.85, -1.56], ["W", -6.28, -6.27, -3.12], ["W", -4.71, -4.71, -4.7], ["W", -10.98, -14.13, 4.72], ["W", -9.42, -12.56, 3.15], ["W", -7.83, -10.98, 1.57], ["W", -6.29, -9.41, 0.01], ["W", -4.71, -7.85, -1.57], ["W", -3.14, -6.28, -3.13], ["W", -1.56, -4.7, -4.71], ["W", -9.42, -15.7, 6.28], ["W", -7.84, -14.12, 4.72], ["W", -6.29, -12.56, 3.14], ["W", -3.14, -9.41, 0.0], ["W", -1.58, -7.85, -1.56], ["W", -4.71, -14.12, 4.73], ["W", -3.15, -12.56, 3.14], ["W", -1.6, -10.98, 1.58], ["W", 0.0, -9.41, 0.0], ["W", -1.58, -14.12, 4.71], ["W", 0.0, -12.56, 3.14], ["W", 1.56, -10.99, 1.57], ["W", -14.11, -4.71, -1.56], ["W", -14.12, -7.85, 1.58], ["W", -12.55, -6.27, 0.03], ["W", -10.98, -4.7, -1.56], ["W", -12.56, -9.4, 3.15], ["W", -10.98, -7.85, 1.57], ["W", -9.42, -6.28, 0.01], ["W", -7.85, -4.71, -1.56], ["W", -6.28, -3.14, -3.13], ["W", -10.98, -10.99, 4.71], ["W", -9.42, -9.41, 3.14], ["W", -7.85, -7.84, 1.58], ["W", -6.29, -6.27, 0.01], ["W", -4.71, -4.7, -1.56], ["W", -3.14, -3.14, -3.13], ["W", -10.98, -14.13, 7.85], ["W", -9.42, -12.56, 6.29], ["W", -7.84, -10.99, 4.72], ["W", -6.29, -9.41, 3.15], ["W", -4.71, -7.86, 1.57], ["W", -3.15, -6.27, 0.01], ["W", -1.55, -4.71, -1.57], ["W", -7.82, -14.13, 7.86], ["W", -6.27, -12.55, 6.28], ["W", -4.71, -10.98, 4.69], ["W", -3.14, -9.41, 3.15], ["W", -1.57, -7.84, 1.57], ["W", -0.01, -6.28, 0.0], ["W", -3.14, -12.54, 6.28], ["W", -1.58, -10.98, 4.71], ["W", 0.0, -9.42, 3.14], ["W", 0.0, -12.55, 6.28], ["W", 1.57, -10.99, 4.71], ["W", -14.12, -4.71, 1.58], ["W", -10.98, -4.71, 1.58], ["W", -9.41, -3.14, 0.03], ["W", -12.56, -9.42, 6.28], ["W", -10.98, -7.86, 4.72], ["W", -9.44, -6.26, 3.15], ["W", -7.85, -4.69, 1.58], ["W", -6.28, -3.13, 0.0], ["W", -10.98, -10.99, 7.85], ["W", -9.42, -9.42, 6.28], ["W", -7.84, -7.85, 4.72], ["W", -6.3, -6.27, 3.14], ["W", -4.72, -4.72, 1.58], ["W", -3.14, -3.14, 0.01], ["W", -1.56, -1.57, -1.57], ["W", -9.41, -12.57, 9.43], ["W", -7.84, -10.99, 7.85], ["W", -6.28, -9.41, 6.29], ["W", -4.72, -7.84, 4.71], ["W", -3.15, -6.27, 3.14], ["W", -1.57, -4.71, 1.57], ["W", -0.01, -3.14, 0.0], ["W", -1.58, -7.85, 4.71], ["W", -0.01, -6.28, 3.14], ["W", -12.53, -3.17, 3.15], ["W", -12.56, -6.28, 6.26], ["W", -10.99, -4.72, 4.73], ["W", -7.85, -4.72, 4.72], ["W", -6.31, -3.13, 3.13], ["W", -4.72, -1.57, 1.57], ["W", -10.99, -14.13, 10.99]]}, "run_times": ["relaxations with the learned potential PET-MAD, and not DFT, 4 runs (200 atoms): 24 to 28 s each on 4 vCPUs (AMD EPYC, Intel Xeon).", "PBEsol relaxation, in VASP, 4 runs (200 atoms): 775 to 2,304 s each on 32 vCPUs (AMD EPYC, Intel Xeon).", "r²SCAN single point with optical matrix elements, in VASP, 6 runs (200 atoms): 2,029 to 3,318 s each on 32 vCPUs (AMD EPYC).", "PBEsol single point with optical matrix elements, in VASP, 6 runs (200 atoms): 1,373 to 2,169 s each on 32 vCPUs (AMD EPYC, Intel Xeon).", "LDA single point with optical matrix elements, in VASP, 6 runs (200 atoms): 1,051 to 1,814 s each on 32 vCPUs (AMD EPYC, Intel Xeon)."]}